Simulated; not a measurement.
{"formula": "Hf3Si2", "space_group": "P4/mbm", "property": "orbital make-up of the electronic states", "method": {"name": "r²SCAN, with Löwdin's projections of the states", "program": "our DFT code", "known_error": "In our tests on 61 crystals, our DFT code and VASP agreed within 0.05 eV on a centre and 1 point on a share nine times in ten, but another choice of orbitals often changes a share by 10 to 60% of itself, and typically moves a centre by 0.1 eV, or by 0.3 for an early metal's d and 0.7 for a metal's p."}, "notes": ["Our DFT code projects the states on free atoms' orbitals, made orthogonal by Löwdin's method, and our own script averages over energy, so counts and shares are approximate.", "A shell's centre is the mean energy of the middle 80% of its filled states, over all its element's atoms, and its marks are the means around their 10% and 90% points. Its count includes its share of the bonds, so a formally empty shell has one too.", "Energies are from the Fermi level, and states are counted down to −17 eV. A shell may have gaps between its marks, so its centre is a mean and needn't be a level. Weight in a distant band can pull a mark far out, and the centre too.", "Densities of states are of both spins, and are converged to about 5%, except beside narrow peaks and in dips. Those at the Fermi level are averaged over about 0.1 eV, so beside a steep edge they take in its tail.", "The rest of the states lies in shells that aren't named, such as most elements' outer s, or in no orbital, as between the atoms. Most metals' empty p shells aren't projected on, so their neighbours' counts and shares take in part of that weight.", "These states are calculated without spin–orbit coupling, which would split Hf 5d."], "structure": {"cell": {"a": 7.001, "c": 3.659}, "sites": [["Hf", "2a", 0, 0, 0], ["Hf", "4h", 0.1731, 0.6731, 0.5], ["Si", "4g", 0.3765, 0.8765, 0]], "relaxed_in": "r²SCAN", "starting_structure": "a calculated one from the Materials Project"}, "values": {"filled_shells": {"Hf 5d": {"electrons_per_atom": 3.2, "centre_eV": -2.02, "lower_mark_eV": -6.2, "upper_mark_eV": -0.3}, "Si 3p": {"electrons_per_atom": 3.0, "centre_eV": -3.3, "lower_mark_eV": -6.4, "upper_mark_eV": -1.3}}, "states_at_the_fermi_level_per_eV_per_atom": 0.64, "mean_states_per_eV_per_atom_in_ranges_from_the_fermi_level": {"−1.5 to 0 eV": 0.75, "−0.3 to 0 eV": 0.8, "0 to 0.3 eV": 0.5, "0 to 1.5 eV": 0.33}, "shares_at_the_fermi_level_percent": {"Hf 5d": 82, "Si 3p": 8, "the rest": 10}, "states_at_the_fermi_level_per_eV_per_atom_of_its_element": {"Hf 5d": 0.87, "Si 3p": 0.13}}, "ground_state": {"method": "r²SCAN", "program": "our DFT code", "energy_above_hull_meV_per_atom": 0, "magnetic_order": "none"}, "notes_on_the_results": {"notes": ["Within 1.5 eV of the Fermi level the density of states, per eV and atom and averaged over about 0.1 eV, is highest (0.89) at −1.30 eV. Within 1.5 eV of the Fermi level it is lowest (0.17) at +1.10 eV."]}, "run_times": {"this_property": ["Our DFT code, r²SCAN single point with density of states (10 atoms, 250 k-points, 1,800-point k-mesh for the density of states): 18 s on 16 vCPUs (AMD EPYC)."]}}